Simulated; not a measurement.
{"formula": "Ca3Ag3In", "space_group": "C2/m", "property": "relaxed structure and formation energy", "method": {"name": "r²SCAN", "program": "dft", "known_error": "On alloys and other crystals with few anions or none in our tests, it missed measured formation enthalpies by 0.05 eV per atom and volumes by 1.5% on average. Its competing phases and elements may have used any of our builds. Put on one zero, their energies agreed within 0.13 meV per atom in nine of ten, but about one magnetic run in fifty ended in another state."}, "notes": ["A learned potential took the relaxation's first steps, and DFT finished it. No distortion of lower symmetry was looked for, except any that an order of spins or orbitals brings, so the crystal may be unstable against one.", "The hull is built from a list of measured and predicted phases of these elements, in the same method. Most of those were relaxed by a learned potential and then loosely by DFT, which in a few left the potential's cell as it was.", "In our tests the cohesive energies of 22 transition metals missed by 0.4 eV per atom on average, and a compound carries its elements' errors in proportion.", "The states at the Fermi level are averaged over about 0.1 eV.", "A label such as Ca1 counts that element's sites, in the structure's order.", "The formation energy is relative to fcc Ca, fcc Ag and tetragonal In."], "values": {"formation_energy_eV_per_atom": -0.331, "energy_above_hull_meV_per_atom": 53, "cohesive_energy_eV_per_atom": 2.8, "band_gap_eV": 0.0, "states_at_fermi_level_per_eV_per_atom": 0.57, "unenhanced_sommerfeld_coefficient_mJ_per_K2_per_mol_of_atoms": 1.35, "density_g_per_cm3": 5.0, "volume_Å3_per_atom": 26.49, "magnetic_order": "none", "dimensions_of_bonding": 3, "is_polar": false, "nearest_neighbours_Å": {"Ag–In": 2.74, "Ag–Ag": 2.76, "Ca–Ag": 3.2}, "neighbours": {"Ca1": "6 Ag (2 at 3.20, 2 at 3.22 and 2 at 3.24 Å), 4 In (2 at 3.30, 1 at 3.42 and 1 at 3.63 Å) and 4 Ca (1 at 3.79, 1 at 3.99 and 2 at 4.00 Å) [1 more Ag at 3.93 Å]", "Ca2": "7 Ag at 3.21 to 3.37 Å and 6 Ca at 3.96 to 4.00 Å", "Ca3": "6 Ag (2 at 3.20, 2 at 3.31 and 2 at 3.37 Å), 2 In at 3.42 Å and 6 Ca (1 at 3.96, 3 at 3.99 and 2 at 4.00 Å)", "Ag1": "3 In (2 at 2.74 and 1 at 2.89 Å), 1 Ag at 2.76 Å and 5 Ca (2 at 3.22, 2 at 3.24 and 1 at 3.31 Å)", "Ag2": "2 Ag at 2.78 and 2.80 Å (103° apart) and 7 Ca at 3.20 to 3.37 Å", "Ag3": "1 Ag at 2.80 Å, 1 In at 2.89 Å and 7 Ca at 3.20 to 3.37 Å", "In": "4 Ag (2 at 2.74 and 2 at 2.89 Å) and 6 Ca (2 at 3.30, 3 at 3.42 and 1 at 3.63 Å)"}, "shortest_distances_of_other_pairs_Å": {"In–In": 3.74}, "lowest_mixture_of_other_formulas": [{"formula": "Ca2Ag2In", "space_group": "C2/c", "share_of_atoms": 0.714, "formation_energy_eV_per_atom": -0.416, "structure_is_by_analogy": true}, {"formula": "CaAg", "space_group": "Cmcm", "share_of_atoms": 0.286, "formation_energy_eV_per_atom": -0.306, "structure_is_from": "the Materials Project"}], "energy_above_that_mixture_meV_per_atom": 53}, "structure": {"cell": {"a": 11.673, "b": 4.448, "c": 15.135, "beta": 109.29}, "sites": [["Ca", "4i", 0.0194, 0, 0.3807], ["Ca", "4i", 0.1097, 0, 0.9238], ["Ca", "4i", 0.2393, 0, 0.2275], ["Ag", "4i", 0.3756, 0, 0.4574], ["Ag", "4i", 0.3933, 0, 0.9237], ["Ag", "4i", 0.476, 0, 0.7699], ["In", "4i", 0.2659, 0, 0.6025]], "relaxed_in": "r²SCAN", "before_relaxation": {"source": "a calculated one from the Alexandria database", "space_group": "C2/m", "cell": {"a": 11.751, "b": 4.473, "c": 15.185, "beta": 109.12}, "sites": [["Ca", "4i", 0.0178, 0, 0.3799], ["Ca", "4i", 0.1098, 0, 0.924], ["Ca", "4i", 0.2381, 0, 0.2261], ["Ag", "4i", 0.3757, 0, 0.4549], ["Ag", "4i", 0.3905, 0, 0.9238], ["Ag", "4i", 0.4799, 0, 0.7708], ["In", "4i", 0.2679, 0, 0.6032]]}}, "notes_on_the_results": {"notes": ["Another structure of this formula, one built by analogy with a form of Ca₃Au₃In, in space group Pnma, lies 51 meV per atom below the crystal. That structure has a formation energy of −0.382 eV per atom and 25.3 Å³ per atom, and is listed with 28 atoms in its primitive cell. On its own mesh of k-points, that structure's gap is zero in r²SCAN.", "No lower state came from starting with parallel or opposed spins."]}, "run_times": {"relaxation_and_ground_state": ["The learned potential PET-MAD, first guess at the structure, which DFT may not use (14 atoms): 10 s on 4 vCPUs (AMD EPYC).", "r²SCAN single point, 2 runs (14 atoms): 40 s (108 k-points, light settings) and 62 s (30 k-points, spin-polarised) on 4 vCPUs (Intel Xeon).", "r²SCAN single point, 10 runs (14 atoms): from 20 s to 60 s (both of those: 108 k-points, spin-polarised, light settings) on 16 vCPUs (Intel Xeon), summing to 6.2 min.", "r²SCAN relaxation (14 atoms, 120 k-points, 4 steps): 30 s on 16 vCPUs (Intel Xeon).", "r²SCAN single point with band energies (14 atoms, 144 k-points, bands at 215 k-points): 56 s on 16 vCPUs (Intel Xeon).", "Together these used 2.2 vCPU-hours."]}}